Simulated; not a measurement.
{"formula": "Y5Sc4Pt4", "space_group": "I4/m", "property": "magnetic ground state among collinear orders", "method": {"name": "r²SCAN", "program": "dft", "known_error": "On metals with no moment on V to Ni or in an f shell in our tests, it told rightly whether a magnet has a net moment or is an antiferromagnet in 4 of 7, gave moments to 7 of 18 that have no magnetic order, and made weak magnets' moments several times too large. Its competing phases and elements may have used any of our builds. Put on one zero, their energies agreed within 0.13 meV per atom in nine of ten, but about one magnetic run in fifty ended in another state."}, "notes": ["The moments are spins alone, and a site's is that within a sphere whose radius is about 0.4 of its atom's shortest bond.", "A label such as Y1 counts that element's sites, in the structure's order.", "The values with spin–orbit coupling rest on a further run, with no atom moved and the spins started along c. All the others leave it out."], "caution": "Some of these results are doubtful; see the notes after them.", "values": {"magnetic_order": "ferromagnetic", "kind_of_order_is_decided_in_this_method": true, "net_moment_μB_per_formula_unit": 1.07, "magnetisation_T": 0.041, "site_moments_μB": {"Y1": -0.03, "Sc": 0.14}, "spin_polarisation_at_fermi_level_percent": -7, "with_spin_orbit": {"net_spin_moment_μB_per_formula_unit": 1.02}, "without_it_on_the_same_k_points": {"net_spin_moment_μB_per_formula_unit": 1.04}, "list_of_orders": [{"order": "parallel spins", "energy_meV_per_magnetic_atom": 0}, {"order": "no moments", "energy_meV_per_magnetic_atom": 13.8}]}, "structure": {"cell": {"a": 11.509, "c": 4.567}, "sites": [["Y", "2a", 0, 0, 0], ["Y", "8h", 0.3095, 0.3719, 0], ["Sc", "8h", 0.1038, 0.5943, 0], ["Pt", "8h", 0.0789, 0.2576, 0]], "relaxed_in": "r²SCAN", "starting_structure": "a calculated one from the Alexandria database"}, "ground_state": {"method": "r²SCAN", "program": "dft", "energy_above_hull_meV_per_atom": 53}, "notes_on_the_results": {"notes": ["By their coarse meshes of k-points, the list's energies can be several meV off.", "The polarisation is averaged over about 0.1 eV, and is negative since it favours the minority spin.", "DFT often gives a metal weak moments that the real one lacks, so this one's may not be real.", "This is the lowest state found from 11 collinear starts. The list's distances and energies, per Sc, are from rougher runs with fewer k-points, on the structure relaxed from parallel spins. With the two compared states relaxed and with the full k-points, the best other state lies 13.7 meV per Sc higher."]}}